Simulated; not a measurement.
{"formula": "Zn3Ti2O7", "space_group": "Cmc2_1", "property": "elastic stiffness", "method": {"name": "r²SCAN, from the stresses under strains of about 1% with the atoms relaxed, at 0 K", "program": "dft", "known_error": "In our tests of r²SCAN on semiconductors and insulators without moments, the bulk modulus was typically 6% from the measured one (167 crystals), and the shear modulus 4%, mostly too high (57)."}, "notes": ["The constants are the independent ones, in Voigt's notation, with x along a and y in the plane of a and b.", "The first three moduli are a polycrystal's, as Hill's means of Reuss's and Voigt's bounds, and they give the sound speeds and the Debye temperature. The hydrostatic bulk modulus is a single crystal's, in the limit of zero pressure. The minimum conductivity is Cahill's estimate of what vibrations alone would carry in the same solid fully disordered, at high temperature, and isn't the crystal's.", "An elastically stable crystal can still have unstable vibrations.", "The remaining notes are on the crystal's structure and ground state.", "The gap in r²SCAN is typically 20 to 30% too narrow, by our tests."], "structure": {"cell": {"a": 18.09, "b": 5.168, "c": 5.225}, "sites": [["Zn", "4a", 0, 0.2442, 0], ["Zn", "8b", 0.1991, 0.2717, 0.0772], ["Ti", "8b", 0.1037, 0.2527, 0.5421], ["O", "4a", 0, 0.1319, 0.5875], ["O", "8b", 0.0779, 0.4283, 0.2042], ["O", "8b", 0.1299, 0.0777, 0.8441], ["O", "8b", 0.2046, 0.3588, 0.4567]], "relaxed_in": "r²SCAN", "starting_structure": "a calculated one from the Alexandria database"}, "values": {"bulk_modulus_GPa": 171, "shear_modulus_GPa": 76.9, "young_modulus_GPa": 200, "poisson_ratio": 0.3, "elastically_stable": true, "elastic_constants_GPa": {"C11": 304, "C12": 118, "C13": 140, "C22": 270, "C23": 89.9, "C33": 277, "C44": 61.9, "C55": 72.1, "C66": 87.3}, "density_g_per_cm3": 5.49, "hydrostatic_bulk_modulus_GPa": 169, "bulk_modulus_bounds_GPa": [169, 172], "shear_modulus_bounds_GPa": [75.9, 77.8], "universal_anisotropy_index": 0.14, "bulk_over_shear_modulus": 2.22, "young_moduli_along_x_y_z_GPa": [211, 218, 207], "linear_compressibilities_along_x_y_z_per_TPa": [1.38, 2.39, 2.13], "longitudinal_sound_speed_km_per_s": 7.05, "transverse_sound_speed_km_per_s": 3.74, "mean_sound_speed_km_per_s": 4.18, "debye_temperature_K": 574, "minimum_lattice_thermal_conductivity_W_per_m_K": 1.7}, "ground_state": {"method": "r²SCAN", "program": "dft", "energy_above_hull_meV_per_atom": 68, "magnetic_order": "none"}, "run_times": {"this_property": ["r²SCAN relaxation in a fixed cell for the elastic constants, 7 runs (24 atoms, 72 k-points): from 27 s (2 steps) to 3.6 min (7 steps) on 4 vCPUs, summing to 13 min."]}}